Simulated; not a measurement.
{"step": "SiBr2CH3* → SiBrCH3* + Br*", "face": "C54-TiSi₂(111)", "about": "Part of a network of reactions for the thermal atomic layer deposition of TiSi2 on itself. The slab was cut from the crystal at rev-vdW-DF2's lattice (a = 4.805, b = 8.267, c = 8.541 Å), and is 6.9 Å thick, with its lowest 42% of atoms held and Si outermost. In rev-vdW-DF2 it had the lowest surface energy of 26 endings of 9 low-index faces that aren't polar, each in its smallest cell, at chemical potentials midway between those of the film's equilibria with its two neighbouring solids. In rev-vdW-DF2's tests of this slab with Cl, CO and an adatom, a finer k-mesh than the energies' moved an energy of adsorption by up to 0.01 eV (1.1%), a wider cell (where the site was the same) by 0.006 eV (0.5%), and more held layers by 0.04 eV (3.5%), where the percentages are of those energies' mean size. The film is taken to be this form of the crystal, though it may grow in another, or be amorphous.", "method": "Plane-wave PAW DFT in our DFT code. rev-vdW-DF2 made the structures and vibrations, from starts that learned potentials proposed, and r²SCAN+rVV10, optB88-vdW and RPBE are single points on those structures. optB88-vdW is close kin to rev-vdW-DF2, so their agreement shows little, and RPBE has no dispersion, so it binds large fragments too weakly. A star marks what is adsorbed. Each fragment is alone in its cell on a clean face, where a film that grows is crowded and rough. Energies are electronic, with no zero-point energy unless they say so. The slab is Ti24Si48, with its lowest 30 atoms held, in a cell of 1.36 nm² by 25 Å, with a dipole correction. Its k-mesh is 2×2 shifted for structures and 3×3 for energies, which are extrapolated from a Gaussian smearing of 0.2 eV. Each energy had a search for lower electronic states. rev-vdW-DF2's also tested for a magnet, and the other methods have spin only where it found one. Wavenumbers are with the slab held still, so by the reduced mass the stretch of a bond to one of its atoms is too low, by up to about half where that atom is much the lighter. Reactants and products are each at their lowest found, and apart, from runs that aren't among those timed here. Atoms count as bonded within 1.22 times the sum of their covalent radii plus 0.1 Å, and hollows of different stacking aren't told apart.", "search": "The learned potential PET-MAD began 18 scans and 40 guesses with the bonds half made, and refined the lowest, which it also tried at 24 other places. Another learned potential climbed from 32 copies of the lowest tops. DFT tried 4 of the lowest paths, and a lower one may exist. Moves between sites and conformers are taken to be faster than the step. One calculator jumped between all these structures, which is the likely cause of any warning on its trajectory's energy.", "known_errors": ["Against 15 barriers of small molecules on Ru, Rh, Ir and NiAl, derived from measurements (three are those of functionals that match molecular beams, one of them RPBE), the mean absolute error was 0.41 eV (46% of the mean size) in rev-vdW-DF2, 0.50 (55%) in r²SCAN+rVV10, 0.35 (39%) in optB88-vdW and 0.16 (18%) in RPBE. On average rev-vdW-DF2 put the 7 from the gas 0.56 eV (77%) too low, the 5 splittings on the surface 0.29 eV (31%) too low and the 3 recombinations 0.28 eV (22%) too high. In rev-vdW-DF2, 29 differences between them of over 0.2 eV (0.87 on average) were 58% off, and 86% had the right sign. So rev-vdW-DF2 missed our pass mark (0.2 eV and 25%, with differences under 50% off and 85% right in sign). RPBE met it. Trends between faces are barely tested. No measured case had a halogen, a precursor or a large ligand, or was on Mo or a silicide.", "A random 162 steps were searched again on PET-MAD alone, about three times as hard and from another seed. In rev-vdW-DF2 its top was over 0.1 eV lower (about 14% of a typical barrier) in 24, and that much higher in 11. Only 10 of the lower ones were converged saddles that lead to the products, and those were at most 0.5 eV lower.", "As a test of the program alone, VASP made r²SCAN+rVV10 single points on the same structures for 1099 steps of smaller fragments without spin. Its barriers differed from our DFT code's by a mean 0.004 eV (0.6% of their mean size), and by at most 0.03."], "outcome": "The top is a saddle that was converged on DFT's forces, with a negative curvature along its mode. DFT relaxations from its two sides gave the structures before and after it. Those could stop at 0.05 eV/Å, so either may be a shelf and no true minimum.", "top_above_the_reactants_eV": {"rev-vdW-DF2": 0.1, "r²SCAN+rVV10": 0.09, "optB88-vdW": 0.1, "RPBE": 0.02, "range": "0.08 eV, of values near zero (0.01 eV without RPBE)"}, "reaction_energy_eV": {"rev-vdW-DF2": -0.08, "r²SCAN+rVV10": -0.12, "optB88-vdW": -0.03, "RPBE": -0.12, "range": "0.09 eV, of values near zero (0.09 eV without RPBE)", "signs": "too near zero to tell"}, "rates": {"about": "By transition-state theory, at kT/h over the highest in free energy of the top and the two sides, with no tunnelling, diffusion or count of equivalent paths. Where two fragments meet, a constant is per site, and is to be multiplied by both coverages. The adsorbate's atoms vibrate harmonically on a rigid slab, with imaginary modes and those under 50 cm⁻¹ raised to that, which understates the entropy of what is loosely bound.", "°C": [200, 300, 400], "forward": {"rev-vdW-DF2_zero_point_change_to_the_top_eV": -0.01, "rev-vdW-DF2_prefactor_over_the_top_at_300_°C_per_s": "3.2e+12", "log10_rate_constant_per_s": {"rev-vdW-DF2": [11.6, 11.8, 11.9], "r²SCAN+rVV10": [11.6, 11.8, 11.9], "optB88-vdW": [11.5, 11.7, 11.9], "RPBE": [12.4, 12.4, 12.5], "range": [0.9, 0.7, 0.6], "range_without_RPBE": [0.1, 0.1, 0.0]}}, "backward": {"rev-vdW-DF2_zero_point_change_to_the_top_eV": -0.01, "rev-vdW-DF2_prefactor_over_the_top_at_300_°C_per_s": "2.1e+12", "log10_rate_constant_per_s": {"rev-vdW-DF2": [10.6, 10.9, 11.1], "r²SCAN+rVV10": [10.1, 10.5, 10.8], "optB88-vdW": [11.0, 11.2, 11.4], "RPBE": [10.9, 11.2, 11.4], "range": [0.9, 0.7, 0.6], "range_without_RPBE": [0.9, 0.7, 0.6]}}}, "in_rev-vdW-DF2": {"apart": {"SiBr2CH3*": "Si to 1 Si and 1 Ti", "Br*": "Br to 1 Si and 1 Ti", "SiBrCH3*": "Si to 2 Si and 1 Ti"}, "along_the_path": {"before": {"eV_against_the_top_on_the_structures_mesh": -0.09, "parting_Si5–Br6_Å": 2.41, "bonded": "Si to 1 Si and 1 Ti; Br to 1 Si"}, "top": {"eV_against_the_top_on_the_structures_mesh": 0.0, "parting_Si5–Br6_Å": 3.09, "bonded": "Si to 1 Si and 1 Ti; Br to 1 Si"}, "after": {"eV_against_the_top_on_the_structures_mesh": -0.06, "parting_Si5–Br6_Å": 4.29, "bonded": "Si to 1 Si and 1 Ti; Br to 1 Si and 1 Ti"}}, "at_the_top": {"bonds_to_the_slab_Å": {"Si5–Ti(s)": [2.5], "Si5–Si(s)": [2.58], "Br6–Si(s)": [2.38]}, "own_bonds_Å": {"C1–H2": 1.1, "C1–H3": 1.1, "C1–H4": 1.1, "C1–Si5": 1.89, "Si5–Br7": 2.28}, "bader_charge_e": -0.63, "bader_charges_e": {"C1": -0.71, "H2": 0.04, "H3": 0.03, "H4": 0.02, "Si5": 1.23, "Br6": -0.59, "Br7": -0.65}, "work_function_eV": {"clean": 4.68, "with_it": 4.86}, "d_band_centre_of_the_bonded_atoms_when_clean_eV": 1.13, "largest_move_of_a_slab_atom_Å": 0.25, "wavenumbers_cm-1": "24i 27 35 44 83 101 138 157 166 195 227 384 664 737 774 1217 1384 1388 2937 3014 3045", "structure_Å": "C1 0.00 0.00 2.72; H2 0.49 0.13 3.69; H3 -0.89 -0.64 2.85; H4 -0.32 0.98 2.33; Si5 1.17 -0.83 1.49; Br6 3.15 1.34 2.46; Br7 2.09 -2.52 2.72; Ti(s) 1.31 -0.52 -0.99; Si(s) -0.33 -2.30 -0.01; Si(s) 2.61 1.47 0.14"}}, "run_times": ["a search for a fragment's poses with the learned potential PET-MAD (79 atoms): 597 s on 16 vCPUs (AMD EPYC).", "a search for a step's saddles with the learned potential PET-MAD (79 atoms): 840 s on 16 vCPUs (AMD EPYC).", "rev-vdW-DF2 search for a saddle and its ends in our DFT code, with the learned potential PET-MAD choosing the steps, 2 runs (79 atoms): 477 to 732 s each on 16 vCPUs (AMD EPYC).", "rev-vdW-DF2 relaxation of a slab in our DFT code (72 atoms): 25 s on 16 vCPUs (AMD EPYC).", "rev-vdW-DF2 single point on a slab in our DFT code, with a search for lower electronic states, 3 runs (72 to 79 atoms): 14 to 349 s each on 16 vCPUs (AMD EPYC).", "r²SCAN+rVV10 single point on a slab in our DFT code, with a search for lower electronic states, 2 runs (72 to 79 atoms): 85 to 141 s each on 16 vCPUs (AMD EPYC).", "optB88-vdW single point on a slab in our DFT code, with a search for lower electronic states, 2 runs (72 to 79 atoms): 27 to 103 s each on 16 vCPUs (AMD EPYC, Intel Xeon).", "RPBE single point on a slab in our DFT code, with a search for lower electronic states, 2 runs (72 to 79 atoms): 19 to 48 s each on 16 vCPUs (AMD EPYC).", "searches for saddles and their ends with a learned potential, and not DFT (79 atoms): 17 s on one shared H100.", "rev-vdW-DF2 force constants of an adsorbate by finite differences in our DFT code, 2 runs (79 atoms): 292 to 514 s each on 16 vCPUs (AMD EPYC)."]}